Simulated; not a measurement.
{"formula": "Na3Th(CO3)4", "space_group": "R32", "property": "band gap", "method": {"name": "HSE06, without phonons or spin–orbit coupling, but for the values that name the coupling", "program": "dft", "known_error": "We have no test on such magnets, and in our tests on 44 magnetic insulators of 3d metals HSE06 missed the measured gap by 0.7 eV on average."}, "notes": ["The least direct gap is taken within one spin.", "HSE06's band edges were sought on its k-mesh, at points where the ground state's bands lie at or near their edges, and where its own levels pointed to a narrower gap. So a place that symmetry doesn't fix is usually taken from those bands, and is only rough.", "That is with the moments along c, and is only an estimate, since a magnet's band edges may be other states in the two methods.", "Coordinates of k are in the reciprocal axes of the conventional cell.", "The remaining notes are on the crystal's structure and ground state.", "r²SCAN can choose the wrong magnetic order, or give one to a crystal that really has none."], "caution": "The crystal's structure or ground state is in some doubt; see the notes after the results.", "structure": {"cell": {"a": 9.872, "c": 8.771}, "sites": [["Na", "9d", 0.5299, 0, 0], ["Th", "3a", 0, 0, 0], ["C", "3b", 0, 0, 0.5], ["C", "9e", 0.4716, 0, 0.5], ["O", "9e", 0.5982, 0, 0.5], ["O", "9e", 0.8722, 0, 0.5], ["O", "18f", 0.0059, 0.2018, 0.8429]], "relaxed_in": "r²SCAN", "starting_structure": "a calculated one from the Alexandria database"}, "values": {"band_gap_eV": 2.04, "gap_type": "indirect, but nearly direct", "valence_top_at": "near k = (0, 0, 1)", "conduction_bottom_at": "zone-boundary point k = (0.5, 0.5, 0)", "least_direct_gap_eV": 2.06, "least_direct_gap_at": "near k = (0, 1, 0.13)", "band_gap_with_spin_orbit_eV": 2.04, "sizes_of_the_largest_moments_within_atomic_spheres_μB": {"O": 0.21}}, "ground_state": {"method": "r²SCAN", "program": "dft", "energy_above_hull_meV_per_atom": 69, "band_gap_eV": 0.78, "band_gap_with_spin_orbit_eV": 0.78, "magnetic_order": "ferromagnetic", "kind_of_order_is_decided_in_this_method": false}, "notes_on_the_results": {"notes": ["Both edges belong to the minority spin.", "Spin–orbit coupling doesn't change the gap in r²SCAN on this structure, and so is taken not to change HSE06's.", "The remaining notes are on the crystal's structure and ground state.", "The magnetic order is undecided, since the lowest states are too close to rank with confidence."]}, "run_times": {"this_property": ["HSE06 single point with band energies (20 atoms, 54 k-points, bands at 4 k-points, spin-polarised): 2.1 min on 16 vCPUs (Intel Xeon)."]}}